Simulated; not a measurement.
{"formula": "CaSnO3", "space_group": "R-3", "property": "point defect", "of": {"defect": "La on Ca's site"}, "method": {"name": "r²SCAN supercell at one k-point, searched from several starting structures in PBEsol, corrected for its size, and set against HSE06's band edges", "program": "VASP 6.6.1, with our DFT code for the band edges and the permittivity, and pydefect 0.10.1 for the correction", "known_error": "Twenty donors' levels were 0.15 eV from measured ones on average, but the seven deeper than 0.1 eV were 0.4 off and the worst 1.4; formation energies were 0.5 eV off for Schottky and Frenkel pairs, nearly all in halides, and a like calculation of neutral oxygen vacancies was 0.8 eV off."}, "notes": ["Charges from +1 to −1 were calculated, in a supercell of 60 atoms whose images lie 9.8 Å apart. There, at one mean-value k-point, away from Γ, VASP relaxed nine defect structures with PBEsol, and then, with r²SCAN, the best at each charge that the defect held. A relaxation stops, often at its first step in the second functional, once it is predicted to gain under 4 meV more in the first or 8 meV in the second, and that gain is counted. One that runs out of steps may have up to 50 meV left. The size correction (after Kumagai and Oba) uses a static permittivity of 10.1.", "The remaining notes are on the crystal's structure and ground state.", "A real form can lie above another if it is made at high pressure or temperature. DFT can also misrank two forms, as r²SCAN puts rutile above anatase, and hcp Co above bcc.", "The gap in r²SCAN is typically 20 to 30% too narrow, by our tests."], "caution": "Some of these results are doubtful; see the notes after them.", "values": {"host_band_gap_eV": 4.79, "stable_charges": [1, 0], "transition_levels": [{"charges": "+1/0", "above_valence_band_eV": 4.74, "below_conduction_band_eV": 0.05, "kind": "shallow donor"}], "formation_energy_with_fermi_level_at_valence_band_top_eV": {"+1": -2.59, "0": 2.16}, "formation_energy_with_fermi_level_in_mid_gap_eV": -0.19, "growth_for_these_energies": {"favours_the_defect": "most", "chemical_potentials_from_elements_at_0_K_eV": {"La": -5.42, "Ca": -3.82}, "in_equilibrium_with": ["elemental Sn", "solid Ca₂SnO₄ from the Materials Project", "solid La₂Sn₂O₇ from the Materials Project"]}}, "structure": {"cell": {"a": 5.502, "c": 15.3}, "sites": [["Ca", "6c", 0, 0, 0.1376], ["Sn", "6c", 0, 0, 0.3456], ["O", "18f", 0.0195, 0.3885, 0.924]], "relaxed_in": "r²SCAN", "starting_structure": "a measured one from the Crystallography Open Database"}, "ground_state": {"method": "r²SCAN", "program": "our DFT code", "energy_above_hull_meV_per_atom": 13, "magnetic_order": "none"}, "notes_on_the_results": {"notes": ["Aligned by the mean electrostatic potential, HSE06's valence-band top lies 0.77 eV below r²SCAN's, and its conduction-band bottom 0.23 eV above r²SCAN's, whose gap is 3.80 eV with the supercell's settings. These values leave out spin–orbit coupling, which hardly changes the ground state's gap. Unless it is said below, a deep level stays put while those edges move, so its depth changes by that edge's shift.", "The level (+1/0) is shallow: no deeper state of its electron was found by a search that began in PBEsol, and a hydrogen-like model with a calculated band mass of 0.39 free-electron masses binds it by roughly 0.052 eV.", "At a charge of +1, it has 6 O at 2.32 to 2.52 Å, where Ca had 6 O at 2.29 to 2.46 Å.", "Where La has a partly filled d or f shell, its levels are less sure, since r²SCAN misplaces such a shell. At a charge of −1 the extra electrons spread widely from each of the search's usual starting structures that settled in PBEsol, whose conduction band lies too low. So four distorted starting structures were relaxed again at a k-point where that band lies 0.62 eV higher. The lowest structure that kept those electrons localised was relaxed in r²SCAN at the usual k-point, and kept them there too.", "With the Fermi level at the valence-band top, the formation energy is 7.41 eV at a charge of −1. By these runs that charge is never stable, and in a larger cell the defect may not keep it.", "O₂ is taken as no richer than at 1000 K and 1 bar, and all else is at 0 K. With the Fermi level less than 2.59 eV above the valence-band top its energy is below zero, so it would form until it had pushed the Fermi level back.", "Only the nearest neighbours are listed, so longer bonds may be left out. HSE06 often makes so wide a gap too narrow, by a few tenths of an eV or, in the widest, by over 2 eV, so levels may lie further from one edge or both than is given, and one just inside the true gap may be missed. The edges' error also passes into the formation energies of charged states, and of those with a shallow or localised carrier.", "The remaining notes are on the crystal's structure and ground state.", "The crystal lies 13 meV per atom above another structure of this formula, a measured one (COD 9015404) in space group Pnma."]}, "run_times": {"this_property": ["Our DFT code, HSE06 single point with band energies (10 atoms, 50 k-points, bands at 2 k-points): 24 s on 16 vCPUs (AMD EPYC).", "Our DFT code, r²SCAN single point with band energies (10 atoms, 196 k-points, bands at 4 k-points): 8 s on 4 vCPUs (AMD EPYC).", "Our DFT code, r²SCAN DFPT Γ-point phonons, permittivity and Born charges with their ground state (10 atoms, 4×4×4 k-mesh, further k-points of its own for the field's response): 13 s on 16 vCPUs (AMD EPYC).", "pydefect, finite-size charge corrections, 15 runs: 1 to 3 s each on 4 vCPUs (AMD EPYC), summing to 30 s.", "Its runs, timed or not, include those on the perfect crystal, and any on an element, but not those behind its hull of competing phases."]}}